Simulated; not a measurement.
{"material": "amorphous SiO₂/largely crystalline HfO₂ with an oxide layer of 75% Al and 25% Ac", "family": "dipole layers between amorphous silica and largely crystalline hafnia", "design": {"dopant": "Ac", "codopant": "Al", "share": 75}, "added_cations_1e14_per_cm2": {"Ac": 1.81, "Al": 5.44}, "method": "Learned potentials made this structure. NEP89 quenched the two films, and PET-MAD relaxed them, and then, with every mass set to 25 u, melted the middle of the stack at 5000 K, held it at 3200 K for 4.5 ps, cooled it to 1400 K in 9 ps and then to 100 K, and relaxed it. r²SCAN at 500 eV (PAW, Γ point, dipole correction) then relaxed it for up to 12 steps, towards 0.12 eV/Å. Atoms tagged 0 stayed where the potentials put them, and those tagged 2 moved as one body. The undoped stacks' and crystalline oxides' values were calculated beforehand in the DFT code, with the same PAW files. A threshold shift is the vacuum step of a blank, which is the same stack with a layer of HfO₂, less this stack's.", "check_against_measurements": "This method missed its check: for six elements, differences between mean shifts were 0.32 V off, where 0.25 was allowed and predicting no change gives 0.44. That supports a large change's direction, and not its size. The other quantities are unchecked. No measured shift was compared for Ac. Measured with Al alone, in other stacks: +40 mV for each 10¹⁴/cm² (Suarez-Segovia et al., IEEE Electron Device Letters), and +0.12 V for 0.56 nm of its oxide (Zheng et al., IEEE Transactions on Electron Devices, 2022).", "limits": "There is no silicon channel, gate metal or fixed charge, and the layer was put at the interface by hand. The potentials have no explicit long-range electrostatics. PET-MAD's energies favour large dipoles more than r²SCAN's do, so it probably exaggerates differences between layers. The slab's free faces can set its gap. The melt's height is fixed by an assumed volume for each oxide, which the added thickness mostly repeats.", "note": "This is one small glass. Its step scatters from glass to glass by 0.6 to 1.2 V, depending on the layer, so only the mean of many is a prediction. A state's shares are as the DFT code divides it among the atoms, and another division would give other shares.", "zero_of_the_shifts": "The blank only adds HfO₂ to HfO₂, which should shift nothing, yet its vacuum step lies 0.26 ± 0.05 V from that of the stack with no layer, for an unknown cause. So the zero of these shifts is unsure by about that much, and those from the blank were mostly more negative than the measured ones. This layer's mean shift is negative from the blank and positive from the stack with no layer, so the calculation doesn't show which way it moves a threshold.", "threshold_shift_of_all_cells_V": {"mean": -0.082, "standard_error": 0.082, "cells": 128, "mean_from_the_stack_with_no_layer": 0.183}, "r2SCAN": {"vacuum_step_hafnia_less_silica_eV": -1.026, "slab_gap_eV": 4.559, "highest_filled_state_shares": {"Si": 0.0, "O": 0.95, "Hf": 0.04, "Al": 0.0, "Ac": 0.0}, "lowest_empty_state_shares": {"Si": 0.0, "O": 0.39, "Hf": 0.61, "Al": 0.0, "Ac": 0.0}, "threshold_shift_V": 0.405, "largest_force_left_eV_per_angstrom": 0.085, "dopants": {"Ac": {"effective_coordination_number": 6.5, "oxygen_bond_angstrom": 2.555, "share_of_its_oxygens_on_Si": 0.36, "share_of_its_oxygens_on_Hf": 0.64}, "Al": {"effective_coordination_number": 3.83, "oxygen_bond_angstrom": 1.753, "share_of_its_oxygens_on_Si": 0.59, "share_of_its_oxygens_on_Hf": 0.45}}, "Si_O_Si_bridges": 40, "oxygens_on_one_Si": 16, "O_O_bonds": 0}, "structure_from_the_learned_potentials": {"cell_angstrom": [10.5, 10.5, 29.0], "elements": "Si O O Si Si O O O O Si O O O Si O Si O Si O O O O Si O Si Si Si Si O O Si O O O Si Si Si Si O O O O Si O O O Si O O O O O O O O Si O O O O O O O O O Si O Si O Si O Si O O O Hf O O Hf O Hf Hf Hf O O Hf Hf O Hf O O O Hf O Hf O O O O O Hf Hf O O Hf O Hf O O O O O O Hf Hf O O Hf O O O O O Hf O Hf O O O Hf O Hf O O O Hf Hf O O Hf O O O O O O O Al O Al O O O O Al Al Ac O O Al Ac Al O O", "tags": "01111010111010101101110001110011001101001000010100111111110111100010000121221121212121122221121111212221221111211112212212112222221221121211212111111111111111111111", "positions_angstrom": [[6.169, 8.598, 8.502], [2.906, 1.677, 11.636], [10.092, 3.172, 9.848], [7.208, 1.207, 10.695], [6.823, 2.793, 13.067], [3.147, 6.063, 6.743], [0.077, 5.805, 10.664], [7.966, 6.501, 5.999], [5.52, 8.245, 9.936], [7.836, 9.51, 12.924], [4.03, 5.351, 13.669], [3.481, 0.656, 8.162], [8.301, 2.778, 13.814], [1.668, 5.991, 7.433], [7.978, 10.062, 14.427], [1.436, 3.488, 6.134], [1.96, 1.569, 16.725], [2.216, 1.084, 12.998], [7.749, 8.847, 8.693], [2.522, 7.748, 13.961], [5.703, 1.007, 10.095], [1.88, 7.703, 11.358], [9.06, 3.06, 6.479], [9.16, 4.525, 7.124], [2.323, 1.757, 8.35], [0.21, 4.209, 10.952], [4.87, 4.979, 12.356], [0.935, 7.128, 10.181], [2.502, 4.258, 5.12], [5.231, 5.897, 5.343], [8.802, 7.826, 9.411], [8.279, 5.86, 13.308], [0.892, 1.212, 8.872], [1.892, 6.64, 8.912], [5.476, 7.846, 11.482], [1.345, 7.498, 15.028], [6.396, 6.218, 6.486], [7.604, 6.475, 16.279], [6.425, 4.864, 7.424], [9.197, 1.808, 7.513], [9.229, 0.055, 16.621], [5.918, 7.503, 7.342], [6.14, 3.351, 6.847], [2.119, 2.193, 6.798], [5.834, 2.175, 7.916], [3.043, 2.852, 9.292], [3.899, 4.96, 5.77], [6.726, 8.256, 12.53], [10.445, 3.09, 5.539], [4.702, 3.563, 6.098], [0.469, 8.858, 15.22], [1.792, 4.035, 11.194], [8.028, 7.054, 10.572], [6.16, 4.316, 13.236], [5.418, 6.237, 11.54], [3.034, 3.081, 10.892], [4.366, 3.874, 11.326], [8.597, 1.066, 9.827], [7.493, 2.953, 5.964], [4.224, 8.542, 12.149], [7.436, 0.135, 11.88], [10.315, 8.297, 9.88], [0.609, 1.309, 12.924], [9.209, 6.753, 8.33], [0.376, 6.528, 6.512], [5.028, 0.92, 8.581], [7.124, 2.633, 11.483], [9.854, 1.72, 8.995], [5.696, 10.062, 8.081], [9.309, 6.097, 6.882], [1.32, 4.409, 7.493], [2.672, 8.488, 12.545], [7.265, 10.099, 22.062], [2.119, 4.162, 16.475], [2.011, 2.363, 23.827], [5.515, 3.735, 22.352], [8.468, 7.735, 15.905], [2.016, 8.128, 19.955], [3.767, 6.318, 23.455], [10.338, 8.526, 18.128], [2.015, 3.733, 22.354], [3.748, 2.29, 16.081], [9.014, 8.985, 22.355], [5.595, 1.013, 20.053], [5.518, 5.173, 23.878], [7.231, 2.186, 19.763], [9.011, 4.756, 18.397], [7.263, 7.573, 21.87], [0.267, 6.32, 23.455], [0.262, 7.572, 21.87], [9.015, 7.614, 23.828], [4.964, 0.799, 16.678], [0.106, 7.381, 19.678], [5.516, 10.423, 23.878], [5.362, 4.632, 18.384], [10.437, 3.121, 15.029], [8.881, 6.204, 19.802], [8.892, 1.053, 20.071], [2.012, 7.613, 23.83], [7.239, 6.177, 17.863], [2.014, 8.984, 22.356], [7.266, 6.32, 23.454], [3.76, 7.572, 21.871], [0.474, 0.46, 18.905], [0.265, 1.07, 23.452], [0.265, 10.098, 22.064], [0.15, 2.187, 19.736], [5.495, 8.748, 20.242], [5.485, 3.566, 20.174], [3.441, 0.353, 19.001], [0.261, 2.321, 21.868], [4.112, 3.043, 18.101], [1.972, 3.049, 20.164], [9.6, 4.988, 14.352], [5.43, 10.154, 18.515], [9.015, 10.423, 23.878], [3.758, 2.321, 21.869], [7.219, 7.455, 19.702], [0.266, 4.849, 22.065], [2.015, 10.422, 23.879], [0.506, 5.729, 18.427], [5.512, 2.365, 23.824], [3.523, 5.778, 18.404], [3.934, 7.44, 19.625], [2.018, 5.172, 23.88], [3.765, 1.071, 23.453], [9.012, 2.365, 23.824], [3.765, 4.848, 22.065], [5.512, 7.614, 23.826], [9.015, 3.735, 22.352], [7.237, 3.576, 18.186], [7.266, 1.071, 23.451], [3.764, 10.097, 22.065], [9.034, 3.586, 20.141], [7.239, 0.849, 18.197], [5.514, 8.985, 22.354], [3.786, 2.09, 19.802], [7.26, 2.324, 21.868], [5.6, 6.186, 19.771], [9.005, 10.091, 18.61], [9.016, 5.173, 23.878], [8.995, 8.717, 20.264], [7.266, 4.85, 22.062], [4.197, 8.565, 18.021], [7.205, 8.905, 18.334], [2.272, 9.994, 12.82], [6.263, 6.35, 15.426], [8.265, 7.153, 12.242], [2.966, 1.735, 14.274], [9.253, 9.216, 15.478], [5.18, 3.905, 16.086], [10.234, 3.109, 17.872], [8.653, 5.131, 16.17], [10.102, 3.937, 12.455], [0.882, 2.929, 16.513], [5.322, 5.065, 14.821], [1.936, 9.719, 17.437], [9.142, 8.595, 12.708], [0.479, 6.265, 14.468], [2.034, 5.624, 17.421], [7.328, 1.628, 15.966], [10.028, 2.46, 13.445], [1.994, 7.12, 16.461], [5.948, 1.846, 13.981]]}, "structure_after_r2SCAN": {"cell_angstrom": [10.5, 10.5, 29.0], "elements": "Si O O Si Si O O O O Si O O O Si O Si O Si O O O O Si O Si Si Si Si O O Si O O O Si Si Si Si O O O O Si O O O Si O O O O O O O O Si O O O O O O O O O Si O Si O Si O Si O O O Hf O O Hf O Hf Hf Hf O O Hf Hf O Hf O O O Hf O Hf O O O O O Hf Hf O O Hf O Hf O O O O O O Hf Hf O O Hf O O O O O Hf O Hf O O O Hf O Hf O O O Hf Hf O O Hf O O O O O O O Al O Al O O O O Al Al Ac O O Al Ac Al O O", "tags": "01111010111010101101110001110011001101001000010100111111110111100010000121221121212121122221121111212221221111211112212212112222221221121211212111111111111111111111", "positions_angstrom": [[6.169, 8.598, 8.502], [2.777, 1.62, 11.631], [10.067, 3.157, 9.838], [7.215, 1.146, 10.674], [6.709, 2.661, 13.031], [3.147, 6.063, 6.743], [0.02, 5.745, 10.648], [7.966, 6.501, 5.999], [5.478, 8.227, 9.933], [7.78, 9.39, 12.87], [3.877, 5.287, 13.561], [3.481, 0.656, 8.162], [8.149, 2.702, 13.841], [1.668, 5.991, 7.433], [7.85, 9.919, 14.382], [1.436, 3.488, 6.134], [1.553, 1.349, 16.724], [2.081, 0.986, 12.978], [7.749, 8.847, 8.693], [2.271, 7.661, 14.019], [5.693, 0.98, 10.093], [1.805, 7.594, 11.391], [9.06, 3.06, 6.479], [9.16, 4.525, 7.124], [2.323, 1.757, 8.35], [0.146, 4.158, 10.993], [4.807, 4.896, 12.32], [0.89, 7.067, 10.185], [2.502, 4.258, 5.12], [5.231, 5.897, 5.343], [8.782, 7.806, 9.42], [8.072, 5.711, 13.252], [0.892, 1.212, 8.872], [1.892, 6.64, 8.912], [5.396, 7.737, 11.462], [1.056, 7.321, 15.029], [6.396, 6.218, 6.486], [7.28, 6.297, 16.32], [6.425, 4.864, 7.424], [9.197, 1.808, 7.513], [8.864, -0.162, 16.702], [5.918, 7.503, 7.342], [6.14, 3.351, 6.847], [2.119, 2.193, 6.798], [5.834, 2.175, 7.916], [2.999, 2.856, 9.303], [3.899, 4.96, 5.77], [6.645, 8.174, 12.483], [10.445, 3.09, 5.539], [4.702, 3.563, 6.098], [0.164, 8.666, 15.273], [1.731, 4.001, 11.242], [7.98, 6.998, 10.529], [5.98, 4.145, 13.275], [5.425, 6.119, 11.489], [2.953, 3.032, 10.912], [4.32, 3.781, 11.291], [8.599, 1.037, 9.799], [7.493, 2.953, 5.964], [4.125, 8.298, 12.218], [7.471, 0.025, 11.804], [10.291, 8.262, 9.899], [0.47, 1.19, 12.903], [9.209, 6.753, 8.33], [0.376, 6.528, 6.512], [5.028, 0.92, 8.581], [7.131, 2.564, 11.467], [9.854, 1.72, 8.995], [5.696, 10.062, 8.081], [9.309, 6.097, 6.882], [1.32, 4.409, 7.493], [2.564, 8.36, 12.602], [6.814, 9.84, 22.13], [1.759, 3.952, 16.585], [1.561, 2.104, 23.896], [5.065, 3.475, 22.42], [8.097, 7.584, 15.916], [1.586, 7.901, 20.012], [3.316, 6.059, 23.523], [9.885, 8.291, 18.19], [1.564, 3.474, 22.423], [3.348, 2.106, 16.172], [8.564, 8.726, 22.423], [5.173, 0.804, 20.098], [5.067, 4.914, 23.946], [6.806, 1.978, 19.806], [8.607, 4.558, 18.462], [6.813, 7.314, 21.939], [-0.184, 6.061, 23.523], [-0.188, 7.313, 21.938], [8.564, 7.355, 23.896], [4.577, 0.601, 16.719], [-0.322, 7.162, 19.736], [5.066, 10.164, 23.946], [4.956, 4.426, 18.452], [10.22, 2.987, 15.049], [8.465, 5.974, 19.888], [8.449, 0.837, 20.146], [1.562, 7.354, 23.898], [6.916, 6.009, 17.903], [1.564, 8.725, 22.424], [6.816, 6.06, 23.522], [3.309, 7.313, 21.94], [0.042, 0.243, 19.0], [-0.185, 0.811, 23.521], [-0.186, 9.838, 22.132], [-0.288, 1.968, 19.806], [5.066, 8.52, 20.31], [5.051, 3.351, 20.242], [3.028, 0.17, 19.049], [-0.189, 2.062, 21.936], [3.712, 2.854, 18.168], [1.535, 2.82, 20.239], [9.309, 4.821, 14.382], [5.009, 9.965, 18.555], [8.564, 10.164, 23.946], [3.308, 2.062, 21.937], [6.805, 7.247, 19.761], [-0.184, 4.59, 22.133], [1.565, 10.163, 23.947], [0.106, 5.533, 18.48], [5.062, 2.105, 23.892], [3.106, 5.575, 18.481], [3.513, 7.231, 19.684], [1.567, 4.912, 23.948], [3.315, 0.811, 23.521], [8.562, 2.105, 23.892], [3.315, 4.589, 22.133], [5.062, 7.355, 23.894], [8.565, 3.476, 22.42], [6.818, 3.404, 18.24], [6.815, 0.812, 23.519], [3.314, 9.838, 22.133], [8.6, 3.362, 20.198], [6.834, 0.66, 18.236], [5.064, 8.726, 22.422], [3.362, 1.89, 19.864], [6.81, 2.065, 21.936], [5.201, 5.971, 19.799], [8.571, 9.886, 18.683], [8.566, 4.914, 23.946], [8.558, 8.495, 20.328], [6.816, 4.591, 22.13], [3.777, 8.356, 18.091], [6.773, 8.703, 18.402], [2.245, 9.903, 12.788], [5.95, 6.118, 15.465], [8.168, 7.019, 12.21], [2.777, 1.639, 14.28], [8.959, 9.029, 15.54], [4.788, 3.677, 16.057], [9.832, 2.902, 17.927], [8.355, 4.982, 16.198], [9.99, 3.829, 12.458], [0.51, 2.738, 16.595], [5.015, 4.854, 14.819], [1.51, 9.486, 17.522], [9.066, 8.442, 12.684], [0.206, 6.103, 14.419], [1.638, 5.434, 17.482], [6.966, 1.371, 15.945], [9.886, 2.342, 13.449], [1.641, 6.894, 16.478], [5.836, 1.6, 13.798]]}, "run_times": ["melt and quench of 2 cells with the learned potential PET-MAD, 64 runs (164 atoms): 2,962 to 7,570 s each on 4 vCPUs (AMD EPYC).", "r²SCAN relaxation, 128 runs (164 atoms): 256 to 1,338 s each on 16 vCPUs (AMD EPYC, Intel Xeon).", "HSE06 single point, 4 runs (164 atoms): 573 to 1,251 s each on 16 vCPUs (AMD EPYC, Intel Xeon)."]}